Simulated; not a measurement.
{"formula": "La2ScPd2", "space_group": "P4/mbm", "property": "Bader charges", "method": {"name": "r²SCAN, with Bader's analysis of the density", "program": "our DFT code", "known_error": "In our tests on over 100 crystals, our DFT code's and VASP's mean charges of an element differed by 0.01 e in the median, and by about 0.3 e at most, in perchlorates, where our DFT code's match a calculation with all the electrons."}, "notes": ["A Bader charge is not an oxidation state: in a salt it's usually smaller, and in an alloy it also counts how the atoms share the space.", "Our own script averages the atoms' charges, and gives any maximum of the density on a bond between two like atoms of a non-metal or metalloid to those atoms.", "Electrons between the atoms, as in an electride, count as an atom's unless the density has a maximum there."], "values": {"mean_charges_e": {"La": 1.22, "Sc": 0.81, "Pd": -1.63}, "mean_basin_volumes_Å3": {"La": 24.0, "Sc": 20.3, "Pd": 28.8}}, "structure": {"cell": {"a": 7.818, "c": 4.122}, "sites": [["La", "4g", 0.1738, 0.6738, 0], ["Sc", "2b", 0, 0, 0.5], ["Pd", "4h", 0.3683, 0.8683, 0.5]], "relaxed_in": "r²SCAN", "starting_structure": "a calculated one from the Alexandria database"}, "ground_state": {"method": "r²SCAN", "program": "our DFT code", "energy_above_hull_meV_per_atom": 56, "magnetic_order": "none"}, "run_times": {"this_property": ["Our DFT code, r²SCAN single point with Bader charges (10 atoms, 350 k-points): 37 s on 4 vCPUs (AMD EPYC)."]}}